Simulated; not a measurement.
{"formula": "Zr2ZnIn", "space_group": "P4/mmm", "property": "optical response and colour of a metal", "method": {"name": "r²SCAN", "program": "dft", "known_error": "In our tests on 21 metals, its reflectance near 633 nm missed the measured one by 4 percentage points in the median, but by 19 to 28 in copper, TiN and AuAl₂, and in an earlier test by 38 in VN."}, "notes": ["The spectrum is that of independent particles, without local fields or spin–orbit coupling. The free electrons' damping isn't calculated, but taken as 0.1 eV. The transitions between bands are smeared by 0.1 eV, and their lifetimes, which would smooth peaks and dips, are left out.", "A reflectance is a flat surface's at normal incidence, and the colour is that of its mirror reflection in daylight. They and ε are means over polarisations. The film is free-standing and has that mean ε, and the sunlight is AM1.5G. The sphere is far smaller than the wavelength, and a value for a range is a mean over photon energy. The dip is the lowest clear local minimum from 390 to 750 nm, and its place is only rough.", "The lowest plasmon is taken as the first energy at which ε₁ rises through zero with an ε₂ under 2, or under 5 if that zero is sharp. The strongest peak of energy loss can lie far higher. Over 8 eV ε₁ often grazes zero, so the plasmon can be many eV wide, and another zero could have counted. Its energy hasn't been tested against measurement."], "values": {"unscreened_plasma_energy_of_free_electrons_eV": 3.67, "least_unscreened_plasma_energy_over_polarisations_eV": 2.63, "polarisation_of_plasmon_and_onset": "across c", "lowest_plasmon_eV": 14.49, "interband_onset_eV": null, "reflectance_percent": {"450 nm": 48, "550 nm": 47, "633 nm": 45, "650 nm": 46}, "permittivity_at_633_nm": {"ε1": 2.6, "ε2": 14}, "dip_in_reflectance": {"wavelength_nm": 610, "reflectance_percent": 45}, "interband_ε2": {"0.5 eV": 53, "0.75 eV": 43, "1 eV": 37, "1.25 eV": 25, "1.5 eV": 19, "2 eV": 14, "3 eV": 16, "5 eV": 12}, "colour_CIELAB": {"L*": 74, "a*": -1, "b*": -1, "C*": 2}, "sunlight_absorbed_by_an_opaque_piece_percent": 45, "daylight_through_a_10_nm_film_percent": 28, "width_of_hyperbolic_range_eV": 0.0, "absorption_of_a_small_sphere_in_water_um2_per_um3": {"400 to 700 nm": 15, "700 to 1350 nm": 6.4}, "mean_interband_ε2_from_800_to_2500_nm": 34}, "structure": {"cell": {"a": 3.098, "c": 8.377}, "sites": [["Zr", "2g", 0, 0, 0.2278], ["Zn", "1c", 0.5, 0.5, 0], ["In", "1d", 0.5, 0.5, 0.5]], "relaxed_in": "r²SCAN", "starting_structure": "a calculated one from the Alexandria database"}, "ground_state": {"method": "r²SCAN", "program": "dft", "energy_above_hull_meV_per_atom": 40, "magnetic_order": "none"}, "notes_on_the_results": {"notes": ["The free electrons' plasma energy is 3.67 eV (4.1 across c and 2.6 along c). The plasmon is given for light polarised across c, where the crystal conducts best. That polarisation's ε₁ first rises through zero at 1.79 eV, but with an ε₂ of 15 that is too damped to count as a plasmon. The lowest zero that is sharp, or has little loss, is the plasmon at 14.49 eV.", "Up to 8 eV, the mean ε₂ of the transitions between bands has a local peak of 12 at 5.0 eV. For light polarised across c, the ε₂ of the transitions between bands is already over 1 at 0.3 eV, the lowest energy that is looked at, so no onset is given. A clear window, in which it stays under 1 just above the plasmon, is looked for only where the plasmon lies under 5 eV.", "At 633 nm, depending on the polarisation, it reflects 44% across c and 47% along c, a contrast of 3 points.", "Between 0.5 and 5 eV, a small sphere of it in water absorbs with its most prominent peak at 4.36 eV, where its cross-section for each volume is 46 μm² per μm³ and ε is −1.3 + 9.1i for the polarisation that absorbs most. The sphere's plasmon needs ε₁ near −3.5 and a small ε₂.", "From 3.16 eV to 4.48 eV, ε₁ is negative for one polarisation and positive for another, and that is the widest of several such stretches. But to count as hyperbolic it has to be larger in size than ε₂ in both, and no such range is 0.05 eV wide. Within that stretch it comes nearest at 4.33 eV, where ε is −1.5 + 9.2i across c and 1.3 + 8.3i along c."]}, "run_times": {"this_property": ["r²SCAN single point with independent-particle optics (4 atoms, 726 k-points, 363-point k-mesh for the optics, 60 bands, k·p interpolation between the k-points): 44 s on 4 vCPUs (AMD EPYC)."]}}